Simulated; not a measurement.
{"formula": "Ca2Al2Hf2O9", "space_group": "Pbcn", "property": "point defect", "of": {"defect": "Ca vacancy"}, "method": {"name": "HSE06 supercell at one k-point, with the atoms held where r²SCAN left them after a search in PBEsol, and corrected for its size", "program": "VASP 6.6.1, with our DFT code for the band gap and the permittivities, and pydefect 0.10.1 for the correction", "known_error": "This sort of defect wasn't checked systematically, but donors' levels deeper than 0.1 eV were 0.3 eV from measured ones on average, and anion vacancies' 0.5 eV; it binds localised holes less deeply than our study in r²SCAN, by up to 2 eV in the widest gaps."}, "notes": ["Charges from +4 to −2 were calculated, in a supercell of 120 atoms whose images lie 10.6 Å apart. There, at one mean-value k-point, away from Γ, VASP relaxed 62 defect structures with PBEsol, and then, with r²SCAN, the best at each charge that the defect held. A relaxation stops, often at its first step in the second functional, once it is predicted to gain under 4 meV more in the first or 8 meV in the second, and that gain is counted. One that runs out of steps may have up to 50 meV left. The size correction (after Kumagai and Oba) uses a static permittivity of 10.1 to 13.8 by axis.", "VASP then ran HSE06 on three of the defect's structures and on the perfect cell, with the atoms held. Those are the states that were stable in r²SCAN or might become so, and the hybrid hasn't tested any other charge. The valence-band top is the perfect cell's highest level, moved by r²SCAN's step from its k-point to the true top, and the gap of 6.8 eV is HSE06's by our DFT code. These values leave out spin–orbit coupling, which hardly changes the ground state's gap.", "At a charge of 0 or above, the vacancy's holes can bond the anions around it in many ways. So further starting structures brought those anions together, or moved one towards the empty site. The most promising new structures, if any, were also relaxed in r²SCAN, and count where it finds them clearly lower. A still lower one isn't ruled out.", "Only the nearest neighbours are listed, so longer bonds may be left out.", "The remaining notes are on the crystal's structure and ground state.", "The gap in r²SCAN is typically 20 to 30% too narrow, by our tests."], "caution": "Some of these results are doubtful; see the notes after them.", "structure": {"cell": {"a": 9.074, "b": 5.53, "c": 14.904}, "sites": [["Ca", "8d", 0.0643, 0.1392, 0.1442], ["Al", "8d", 0.1586, 0.3073, 0.528], ["Hf", "8d", 0.1537, 0.3587, 0.8326], ["O", "4c", 0, 0.4816, 0.25], ["O", "8d", 0.0125, 0.2318, 0.9266], ["O", "8d", 0.1636, 0.3108, 0.4095], ["O", "8d", 0.1645, 0.0309, 0.7724], ["O", "8d", 0.2279, 0.4227, 0.0723]], "relaxed_in": "r²SCAN", "starting_structure": "a guess, made by putting other elements into another crystal's structure, and relaxing or resizing it with learned potentials"}, "values": {"host_band_gap_eV": 6.84, "stable_charges": null, "transition_levels": [{"charges": "+2/-1", "above_valence_band_eV": null, "below_conduction_band_eV": null}, {"charges": "-1/-2", "above_valence_band_eV": 1.32, "below_conduction_band_eV": 5.53}]}, "ground_state": {"method": "r²SCAN", "program": "our DFT code", "energy_above_hull_meV_per_atom": 0, "magnetic_order": "none"}, "notes_on_the_results": {"notes": ["As the Fermi level rises through the gap, the defect's charge seems to go from +2 to −1, then −2. (+2/−1) isn't settled: at a charge of +1, its electron might trap itself in so polar a crystal, and no distortion that would trap it was calculated. The charge of +2 may not be stable at all, since the state at a charge of 0 may lie lower. The charge of −1 may not be stable at all, since the state at a charge of +1 may lie lower. (−1/−2) lies 1.32 eV above the valence-band top and 5.53 eV below the conduction-band bottom.", "Counting from the valence-band top, the study from r²SCAN's energies, in the same gap, has (+2/−1) unsettled at 0.69 eV; (−1/−2) at 1.95 eV. That study's energy at a charge of −1 isn't plain r²SCAN's, whose self-interaction tends to spread a carrier. The trapped hole's energy is taken from its orbital, as calculated in the same structure without that carrier. Not all of that study's levels are settled.", "At a charge of −2, its 7 nearest O (at first 2.32 to 2.60 Å away) move by 0.1 to 0.3 Å outwards. At a charge of −1, with one unpaired electron and 77% of the atoms' spin on one O, its 7 nearest O (at first 2.32 to 2.60 Å away) move about 0.15 Å outwards. At a charge of +2, one O atom nearby moves 2.1 Å, into the empty site, and then has 2 O at 1.44 to 1.55 Å.", "At a charge of +2, HSE06 leaves a force of 1.1 eV/Å, net of any in the perfect cell, on an atom, so that state might gain up to some tenths of an eV by relaxing. With self-interaction taken out, the study in r²SCAN traps a hole 1.95 eV from the valence-band top, at a charge of −1. Methods can differ by half an eV or more on such a carrier, even on one structure.", "These further numbers aren't settled. By HSE06's own states, at +2, −1 and −2, (+2/−1) lies 1.01 eV above the valence-band top.", "HSE06 often makes so wide a gap too narrow, by a few tenths of an eV or, in the widest, by over 2 eV, so levels may lie further from one edge or both than is given, and one just inside the true gap may be missed."]}, "run_times": {"this_property": ["Our DFT code, HSE06 single point with band energies (60 atoms, 8 k-points, bands at 2 k-points): 2.5 min on 32 vCPUs (AMD EPYC).", "Our DFT code, r²SCAN single point with band energies (60 atoms, 30 k-points, bands at 4 k-points): 24 s on 16 vCPUs (Intel Xeon).", "Our DFT code, r²SCAN DFPT Γ-point phonons, permittivity and Born charges with their ground state (60 atoms, 12 k-points, further k-points of its own for the field's response): 6.5 min on 16 vCPUs (Intel Xeon).", "pydefect, finite-size charge corrections, 59 runs: 2 to 6 s each on 4 vCPUs, summing to 2.8 min.", "Its runs, timed or not, include those on the perfect crystal, and the semilocal search for the defect's structures."]}}